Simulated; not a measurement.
{"material": "amorphous SiO₂/largely crystalline HfO₂ with an oxide layer of 50% Ge and 50% Nb", "family": "dipole layers between amorphous silica and largely crystalline hafnia", "design": {"dopant": "Nb", "codopant": "Ge", "share": 50}, "added_cations_1e14_per_cm2": {"Ge": 3.63, "Nb": 3.63}, "method": "Learned potentials made this structure. NEP89 quenched the two films, and PET-MAD relaxed them, and then, with every mass set to 25 u, melted the middle of the stack at 5000 K, held it at 3200 K for 4.5 ps, cooled it to 1400 K in 9 ps and then to 100 K, and relaxed it. r²SCAN at 500 eV (PAW, Γ point, dipole correction) then relaxed it for up to 12 steps, towards 0.12 eV/Å. Atoms tagged 0 stayed where the potentials put them, and those tagged 2 moved as one body. The undoped stacks' and crystalline oxides' values were calculated beforehand in the DFT code, with the same PAW files. A threshold shift is the vacuum step of a blank, which is the same stack with a layer of HfO₂, less this stack's.", "check_against_measurements": "This method missed its check: for six elements, differences between mean shifts were 0.32 V off, where 0.25 was allowed and predicting no change gives 0.44. That supports a large change's direction, and not its size. The other quantities are unchecked. No measured shift was compared for Ge. No measured shift was compared for Nb.", "limits": "There is no silicon channel, gate metal or fixed charge, and the layer was put at the interface by hand. The potentials have no explicit long-range electrostatics. PET-MAD's energies favour large dipoles more than r²SCAN's do, so it probably exaggerates differences between layers. The slab's free faces can set its gap. The melt's height is fixed by an assumed volume for each oxide, which the added thickness mostly repeats.", "note": "This is one small glass. Its step scatters from glass to glass by 0.6 to 1.2 V, depending on the layer, so only the mean of many is a prediction. A state's shares are as the DFT code divides it among the atoms, and another division would give other shares.", "zero_of_the_shifts": "The blank only adds HfO₂ to HfO₂, which should shift nothing, yet its vacuum step lies 0.26 ± 0.05 V from that of the stack with no layer, for an unknown cause. So the zero of these shifts is unsure by about that much, and those from the blank were mostly more negative than the measured ones. This layer's mean shift is negative from the blank and positive from the stack with no layer, so the calculation doesn't show which way it moves a threshold.", "threshold_shift_of_all_cells_V": {"mean": -0.135, "standard_error": 0.064, "cells": 125, "mean_from_the_stack_with_no_layer": 0.124}, "r2SCAN": {"vacuum_step_hafnia_less_silica_eV": -1.251, "slab_gap_eV": 3.267, "highest_filled_state_shares": {"O": 0.96, "Si": 0.0, "Hf": 0.04, "Ge": 0.0, "Nb": 0.0}, "lowest_empty_state_shares": {"O": 0.33, "Si": 0.0, "Hf": 0.05, "Ge": 0.02, "Nb": 0.61}, "threshold_shift_V": 0.517, "largest_force_left_eV_per_angstrom": 0.069, "dopants": {"Ge": {"effective_coordination_number": 3.99, "oxygen_bond_angstrom": 1.76, "share_of_its_oxygens_on_Si": 0.31, "share_of_its_oxygens_on_Hf": 0.69}, "Nb": {"effective_coordination_number": 4.17, "oxygen_bond_angstrom": 1.902, "share_of_its_oxygens_on_Si": 0.18, "share_of_its_oxygens_on_Hf": 0.65}}, "Si_O_Si_bridges": 42, "oxygens_on_one_Si": 12, "O_O_bonds": 0}, "structure_from_the_learned_potentials": {"cell_angstrom": [10.5, 10.5, 30.0], "elements": "O O Si O O O O O O O Si O O O Si Si O O Si Si O O Si Si O O Si O Si Si O Si Si Si Si Si O Si Si O Si O Si O O O O O Si O O O O O O Si O O O O O O O Si O O Si O O O O O O Hf Hf Hf O O O Hf O O O O O Hf O O O Hf Hf Hf O O O Hf O O O O O Hf O O O O O O O Hf O O O O Hf O Hf O O Hf Hf O O O Hf O O O O O Hf O Hf Hf Hf Hf O Hf O O O Hf O Hf O O O Ge O O O O Nb O O O Nb Nb Ge O O Ge O O O O Nb O Ge O", "tags": "10100010110100101111011010000011100011111111101011110000100000100001011122112221211122111112122221211212212122121111121221112222222111121112222111111111111111111111111111", "positions_angstrom": [[8.448, 8.823, 10.295], [10.096, 2.97, 6.362], [1.072, 9.87, 11.556], [10.276, 7.886, 8.485], [8.275, 9.634, 7.842], [0.673, 5.413, 7.604], [7.82, 2.62, 13.28], [6.567, 9.819, 5.697], [1.194, 6.361, 10.032], [2.159, 3.073, 13.528], [7.968, 6.648, 6.711], [4.346, 4.867, 13.536], [10.433, 0.871, 7.907], [6.603, 4.826, 8.703], [5.16, 5.799, 12.463], [10.237, 1.318, 6.352], [3.54, 1.048, 14.064], [2.322, 3.128, 16.257], [8.528, 9.48, 11.766], [1.626, 5.083, 10.883], [8.426, 7.992, 5.855], [3.592, 2.113, 11.473], [7.784, 1.98, 11.754], [3.906, 7.888, 8.261], [2.168, 8.694, 11.724], [9.047, 0.356, 5.728], [1.273, 0.52, 8.738], [5.052, 3.951, 6.882], [8.095, 9.594, 6.229], [8.754, 8.41, 8.794], [6.699, 2.733, 10.76], [3.755, 8.456, 11.398], [3.158, 2.665, 9.995], [2.573, 0.771, 6.198], [4.541, 2.48, 7.332], [5.128, 10.182, 6.362], [4.538, 9.546, 12.313], [0.56, 8.653, 17.331], [7.254, 7.499, 13.912], [6.502, 6.25, 13.224], [6.762, 4.326, 10.264], [4.252, 7.036, 11.991], [2.714, 1.743, 12.777], [2.804, 4.24, 10.142], [2.023, 5.607, 12.334], [2.347, 10.496, 7.633], [7.662, 0.365, 11.845], [4.578, 6.407, 8.112], [9.511, 3.7, 10.373], [8.288, 4.733, 10.696], [5.603, 5.03, 11.122], [9.206, 2.242, 11.007], [7.896, 7.128, 8.28], [5.435, 1.147, 7.044], [3.135, 2.264, 6.536], [9.962, 4.317, 7.324], [10.09, 9.66, 12.132], [4.354, 2.448, 8.939], [2.32, 7.533, 8.022], [6.473, 6.124, 6.354], [8.878, 5.3, 6.601], [1.109, 0.936, 5.517], [4.044, 8.482, 9.789], [0.96, 6.769, 8.498], [9.624, 3.639, 8.771], [4.681, 8.892, 7.247], [5.628, 5.337, 7.505], [1.862, 1.874, 9.437], [3.78, 10.468, 5.438], [8.362, 6.863, 14.905], [1.584, 0.707, 12.328], [0.941, 10.036, 9.944], [5.801, 5.561, 22.551], [7.056, 2.059, 24.133], [9.064, 0.856, 16.933], [5.587, 2.24, 20.428], [8.524, 5.563, 22.738], [5.801, 2.06, 22.55], [5.764, 0.31, 24.507], [2.824, 7.045, 16.427], [5.762, 7.316, 24.507], [10.15, 0.209, 20.81], [10.133, 8.36, 18.716], [9.898, 3.702, 20.878], [0.509, 3.812, 24.499], [9.64, 7.311, 23.026], [0.084, 10.099, 16.908], [9.745, 7.313, 20.885], [4.979, 2.524, 15.866], [3.399, 0.095, 18.5], [4.508, 9.507, 14.313], [7.058, 9.058, 24.133], [2.87, 0.491, 16.646], [3.276, 2.062, 22.747], [5.804, 9.056, 22.549], [9.638, 3.811, 23.025], [0.509, 0.311, 24.5], [4.255, 7.489, 21.004], [8.526, 9.06, 22.739], [4.559, 3.837, 20.867], [2.156, 8.626, 17.684], [4.388, 7.314, 23.037], [5.331, 10.387, 15.976], [8.205, 7.309, 24.556], [2.95, 3.811, 24.559], [8.792, 5.774, 19.17], [5.762, 3.814, 24.508], [2.079, 4.42, 20.239], [8.203, 3.811, 24.551], [1.8, 9.06, 24.132], [9.626, 2.088, 18.536], [0.508, 7.311, 24.5], [6.171, 8.37, 14.759], [9.285, 4.582, 16.251], [3.619, 5.792, 20.055], [2.728, 5.879, 18.153], [0.336, 1.974, 20.235], [0.552, 5.555, 22.543], [4.805, 6.792, 16.534], [1.802, 5.559, 24.131], [7.057, 5.561, 24.132], [5.465, 6.402, 19.277], [3.157, 8.339, 14.925], [6.8, 4.817, 17.294], [9.639, 0.312, 23.027], [3.273, 9.064, 22.747], [2.949, 0.312, 24.562], [3.274, 5.563, 22.745], [0.548, 2.059, 22.545], [8.205, 0.31, 24.554], [4.39, 0.312, 23.038], [4.906, 0.296, 20.836], [8.768, 3.99, 18.07], [0.832, 8.831, 20.525], [5.546, 8.85, 20.357], [4.39, 3.814, 23.035], [1.772, 7.015, 20.399], [2.176, 3.825, 18.12], [4.929, 9.268, 18.498], [0.55, 9.056, 22.545], [8.522, 2.06, 22.738], [1.802, 2.061, 24.131], [2.948, 7.311, 24.56], [0.331, 5.474, 20.327], [7.458, 8.492, 20.168], [0.29, 4.47, 18.438], [7.756, 2.58, 16.554], [8.587, 7.504, 19.348], [6.981, 2.99, 19.182], [0.379, 4.105, 11.065], [4.87, 1.61, 18.571], [8.101, 10.009, 15.672], [5.771, 3.064, 17.483], [7.346, 7.632, 17.635], [1.988, 1.993, 19.064], [7.869, 8.444, 12.783], [6.733, 9.454, 16.74], [8.886, 3.237, 14.806], [3.349, 1.845, 15.709], [4.36, 4.044, 18.11], [9.923, 1.847, 15.265], [6.037, 6.363, 17.663], [0.138, 7.194, 13.479], [7.494, 0.05, 18.029], [2.257, 10.003, 20.003], [1.952, 5.615, 15.114], [10.185, 6.245, 14.806], [0.48, 7.344, 16.371], [2.607, 4.768, 13.718], [9.939, 4.488, 13.883]]}, "structure_after_r2SCAN": {"cell_angstrom": [10.5, 10.5, 30.0], "elements": "O O Si O O O O O O O Si O O O Si Si O O Si Si O O Si Si O O Si O Si Si O Si Si Si Si Si O Si Si O Si O Si O O O O O Si O O O O O O Si O O O O O O O Si O O Si O O O O O O Hf Hf Hf O O O Hf O O O O O Hf O O O Hf Hf Hf O O O Hf O O O O O Hf O O O O O O O Hf O O O O Hf O Hf O O Hf Hf O O O Hf O O O O O Hf O Hf Hf Hf Hf O Hf O O O Hf O Hf O O O Ge O O O O Nb O O O Nb Nb Ge O O Ge O O O O Nb O Ge O", "tags": "10100010110100101111011010000011100011111111101011110000100000100001011122112221211122111112122221211212212122121111121221112222222111121112222111111111111111111111111111", "positions_angstrom": [[8.44, 8.795, 10.294], [10.096, 2.97, 6.362], [1.088, 9.827, 11.531], [10.276, 7.886, 8.485], [8.275, 9.634, 7.842], [0.673, 5.413, 7.604], [7.751, 2.606, 13.204], [6.567, 9.819, 5.697], [1.197, 6.365, 10.03], [2.164, 3.036, 13.432], [7.968, 6.648, 6.711], [4.375, 4.85, 13.54], [10.433, 0.871, 7.907], [6.603, 4.826, 8.703], [5.181, 5.754, 12.436], [10.237, 1.318, 6.352], [3.562, 0.984, 13.985], [2.344, 2.984, 16.12], [8.545, 9.453, 11.759], [1.623, 5.075, 10.864], [8.426, 7.992, 5.855], [3.621, 2.077, 11.432], [7.776, 1.944, 11.694], [3.906, 7.888, 8.261], [2.194, 8.662, 11.715], [9.047, 0.356, 5.728], [1.273, 0.52, 8.738], [5.052, 3.951, 6.882], [8.095, 9.594, 6.229], [8.754, 8.41, 8.794], [6.709, 2.676, 10.67], [3.778, 8.427, 11.382], [3.152, 2.656, 9.979], [2.573, 0.771, 6.198], [4.541, 2.48, 7.332], [5.128, 10.182, 6.362], [4.582, 9.536, 12.249], [0.591, 8.584, 17.217], [7.281, 7.428, 13.865], [6.561, 6.182, 13.139], [6.751, 4.283, 10.244], [4.298, 7.018, 11.983], [2.732, 1.698, 12.721], [2.789, 4.225, 10.116], [2.078, 5.584, 12.301], [2.347, 10.496, 7.633], [7.678, 0.333, 11.814], [4.578, 6.407, 8.112], [9.505, 3.694, 10.372], [8.264, 4.701, 10.707], [5.567, 4.941, 11.107], [9.214, 2.228, 10.992], [7.896, 7.128, 8.28], [5.435, 1.147, 7.044], [3.135, 2.264, 6.536], [9.962, 4.317, 7.324], [10.108, 9.625, 12.115], [4.354, 2.448, 8.939], [2.32, 7.533, 8.022], [6.473, 6.124, 6.354], [8.878, 5.3, 6.601], [1.109, 0.936, 5.517], [4.059, 8.47, 9.78], [0.96, 6.769, 8.498], [9.624, 3.639, 8.771], [4.681, 8.892, 7.247], [5.628, 5.337, 7.505], [1.848, 1.872, 9.436], [3.78, 10.468, 5.438], [8.39, 6.784, 14.848], [1.594, 0.674, 12.282], [0.961, 10.003, 9.923], [5.839, 5.299, 22.378], [7.094, 1.797, 23.959], [9.09, 0.751, 16.759], [5.69, 2.011, 20.276], [8.562, 5.301, 22.564], [5.84, 1.798, 22.377], [5.802, 0.048, 24.334], [2.843, 6.959, 16.339], [5.8, 7.054, 24.334], [10.138, -0.029, 20.648], [10.149, 8.212, 18.564], [9.958, 3.459, 20.703], [0.547, 3.55, 24.326], [9.678, 7.05, 22.852], [0.158, 10.056, 16.854], [9.784, 7.104, 20.721], [4.992, 2.493, 15.765], [3.449, -0.015, 18.47], [4.55, 9.448, 14.24], [7.096, 8.796, 23.959], [2.992, 0.35, 16.583], [3.314, 1.8, 22.574], [5.842, 8.795, 22.376], [9.677, 3.55, 22.851], [0.548, 0.049, 24.326], [4.254, 7.257, 20.847], [8.564, 8.799, 22.566], [4.629, 3.572, 20.711], [2.167, 8.513, 17.65], [4.426, 7.052, 22.864], [5.433, 10.382, 15.821], [8.244, 7.048, 24.382], [2.989, 3.55, 24.386], [8.807, 5.612, 19.024], [5.801, 3.552, 24.334], [2.143, 4.232, 20.074], [8.241, 3.55, 24.378], [1.839, 8.798, 23.959], [9.68, 1.938, 18.383], [0.547, 7.049, 24.326], [6.166, 8.262, 14.704], [9.292, 4.487, 16.146], [3.689, 5.571, 19.868], [2.74, 5.744, 18.004], [0.375, 1.712, 20.07], [0.59, 5.294, 22.37], [4.818, 6.655, 16.398], [1.84, 5.297, 23.958], [7.096, 5.3, 23.959], [5.533, 6.365, 19.123], [3.202, 8.292, 14.874], [6.823, 4.714, 17.166], [9.677, 0.05, 22.853], [3.312, 8.802, 22.573], [2.988, 0.05, 24.388], [3.312, 5.301, 22.572], [0.587, 1.798, 22.372], [8.243, 0.048, 24.381], [4.428, 0.05, 22.865], [4.913, 0.049, 20.626], [8.797, 3.839, 17.962], [0.896, 8.618, 20.362], [5.578, 8.574, 20.166], [4.428, 3.552, 22.862], [1.803, 6.809, 20.235], [2.192, 3.677, 17.98], [4.991, 9.135, 18.311], [0.589, 8.795, 22.371], [8.56, 1.799, 22.565], [1.841, 1.799, 23.958], [2.986, 7.05, 24.387], [0.377, 5.264, 20.184], [7.509, 8.34, 20.013], [0.33, 4.329, 18.284], [7.776, 2.482, 16.442], [8.638, 7.343, 19.202], [7.04, 2.866, 19.049], [0.365, 4.118, 11.062], [4.916, 1.502, 18.43], [8.173, 9.836, 15.594], [5.798, 2.992, 17.377], [7.395, 7.531, 17.48], [2.039, 1.827, 18.896], [7.891, 8.42, 12.778], [6.745, 9.384, 16.666], [8.883, 3.176, 14.696], [3.409, 1.716, 15.64], [4.392, 3.967, 18.078], [9.909, 1.758, 15.096], [6.091, 6.279, 17.494], [0.096, 7.09, 13.317], [7.526, -0.0, 17.918], [2.25, 9.917, 19.947], [1.948, 5.535, 15.05], [10.209, 6.177, 14.686], [0.525, 7.332, 16.195], [2.637, 4.706, 13.667], [9.956, 4.415, 13.784]]}, "run_times": ["melt and quench of 2 cells with the learned potential PET-MAD, 64 runs (170 atoms): 2,487 to 5,472 s each on 4 vCPUs (AMD EPYC, Intel Xeon).", "r²SCAN relaxation, 128 runs (170 atoms): 121 to 1,749 s each on 16 vCPUs (AMD EPYC, Intel Xeon).", "HSE06 single point, 4 runs (170 atoms): 461 to 986 s each on 16 vCPUs (AMD EPYC, Intel Xeon)."]}